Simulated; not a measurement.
{"formula": "BaSrMg2In2", "space_group": "P-3m1", "property": "orbital make-up of the electronic states", "method": {"name": "r²SCAN, with Löwdin's projections of the states", "program": "our DFT code", "known_error": "In our tests on 61 crystals, our DFT code and VASP agreed within 0.05 eV on a centre and 1 point on a share nine times in ten, but another choice of orbitals often changes a share by 10 to 60% of itself, and typically moves a centre by 0.1 eV, or by 0.3 for an early metal's d and 0.7 for a metal's p."}, "notes": ["Our DFT code projects the states on free atoms' orbitals, made orthogonal by Löwdin's method, and our own script averages over energy, so counts and shares are approximate.", "A shell's centre is the mean energy of the middle 80% of its filled states, over all its element's atoms, and its marks are the means around their 10% and 90% points. Its count includes its share of the bonds, so a formally empty shell has one too.", "Energies are from the Fermi level, and states are counted down to −17 eV. A shell may have gaps between its marks, so its centre is a mean and needn't be a level. Weight in a distant band can pull a mark far out, and the centre too.", "Densities of states are of both spins, and are converged to about 5%, except beside narrow peaks and in dips. Those at the Fermi level are averaged over about 0.1 eV, so beside a steep edge they take in its tail.", "The rest of the states lies in shells that aren't named, such as most elements' outer s, or in no orbital, as between the atoms. Most metals' empty p shells aren't projected on, so their neighbours' counts and shares take in part of that weight.", "The empty d shells of Ba and Sr are projected on for the shares, and not for the counts.", "The d shells of Ba and Sr are wide enough to take in part of the neighbours' states, so their weight at the Fermi level can be too high.", "These states are calculated without spin–orbit coupling, which would split Ba 5p and In 5p."], "structure": {"cell": {"a": 5.208, "c": 8.417}, "sites": [["Ba", "1a", 0, 0, 0], ["Sr", "1b", 0, 0, 0.5], ["Mg", "2d", "1/3", "2/3", 0.3015], ["In", "2d", "1/3", "2/3", 0.7126]], "relaxed_in": "r²SCAN", "starting_structure": "a calculated one from the Alexandria database"}, "values": {"filled_shells": {"Ba 5p": {"electrons_per_atom": 6.0, "centre_eV": -14.14, "lower_mark_eV": -14.3, "upper_mark_eV": -14.1}, "In 5s": {"electrons_per_atom": 1.6, "centre_eV": -5.25, "lower_mark_eV": -6.2, "upper_mark_eV": -2.8}, "In 5p": {"electrons_per_atom": 3.5, "centre_eV": -1.2, "lower_mark_eV": -2.9, "upper_mark_eV": -0.3}}, "states_at_the_fermi_level_per_eV_per_atom": 0.45, "mean_states_per_eV_per_atom_in_ranges_from_the_fermi_level": {"−1.5 to 0 eV": 0.66, "−0.3 to 0 eV": 0.55, "0 to 0.3 eV": 0.54, "0 to 1.5 eV": 0.45}, "shares_at_the_fermi_level_percent": {"In 5p": 53, "Ba 5d": 22, "Sr 4d": 16, "In 5s": 1, "the rest": 8}, "states_at_the_fermi_level_per_eV_per_atom_of_its_element": {"Ba 5d": 0.6, "Sr 4d": 0.42, "In 5s": 0.017, "In 5p": 0.71}}, "ground_state": {"method": "r²SCAN", "program": "our DFT code", "energy_above_hull_meV_per_atom": 35, "magnetic_order": "none"}, "notes_on_the_results": {"notes": ["Within 1.5 eV of the Fermi level the density of states, per eV and atom and averaged over about 0.1 eV, is highest (1.05) at −0.45 eV. It stays above half of that from −1.03 to −0.12 eV. Within 1.5 eV of the Fermi level it is lowest (0.31) at +0.70 eV."]}, "run_times": {"this_property": ["Our DFT code, r²SCAN single point with density of states, 2 runs (6 atoms, 320 k-points, 1,800-point k-mesh for the density of states): 12 to 13 s each on 16 vCPUs (AMD EPYC).", "Of these, the runs added for the analysis of the shells (methods run: r²SCAN) used 3.2 vCPU-minutes.", "Of these, the runs added for the analysis of the Fermi level (methods run: r²SCAN) used 3.5 vCPU-minutes.", "A calculation may also rest on runs that weren't added for it."]}}